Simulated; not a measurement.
{"formula": "Cu3N", "space_group": "Pm-3m", "property": "band gap under pressure", "method": {"name": "r²SCAN, from cells of slightly less and more volume with the shape and atoms relaxed, at 0 K", "program": "dft", "known_error": "In our tests of r²SCAN on nine mostly stiff crystals without moments, the gap's dE/d ln V was on average 1.0 eV from the measured one and its dE/dP 7 meV per GPa, though a soft crystal's error per GPa can be many times that."}, "caution": "The crystal's structure or ground state is in some doubt; see the notes after the results.", "values": {"gap_slope_with_pressure_meV_per_GPa": -26.9, "gap_slope_with_log_volume_eV": 3.47, "least_direct_gap_slope_with_log_volume_eV": 3.15, "hydrostatic_bulk_modulus_GPa": 129}, "measured": ["Measured: bulk modulus 114 GPa (powder, synchrotron X-ray diffraction in a diamond anvil cell)."], "structure": {"cell": {"a": 3.787}, "sites": [["Cu", "3c", 0, 0.5, 0.5], ["N", "1b", 0.5, 0.5, 0.5]], "relaxed_in": "r²SCAN", "starting_structure": "a measured one from the Crystallography Open Database"}, "ground_state": {"method": "r²SCAN", "program": "dft", "energy_above_hull_meV_per_atom": 242, "band_gap_eV": 0.23, "magnetic_order": "none"}, "notes_on_the_results": {"notes": ["With 1% less and more volume (steps of 0.01 in ln V), and the shape and atoms relaxed, the pressure changes by +1.32 and −1.26 GPa, which is a bulk modulus of 129 GPa.", "The r²SCAN gap changes by −35 meV when squeezed and by +35 meV when stretched, so dE/d ln V is 3.47 eV and dE/dP is −26.9 meV per GPa.", "The least direct gap changes by −32 meV when squeezed and by +31 meV when stretched, so its dE/d ln V is 3.15 eV and its dE/dP is −24.4 meV per GPa.", "The remaining notes are on the crystal's structure and ground state.", "Learned potentials relaxed some other structures of this formula and put them higher, and DFT didn't calculate them, so one may still be lower.", "In r²SCAN, a gap as narrow as this crystal's is often half the real one, or less."]}, "run_times": {"this_property": ["r²SCAN relaxation in a fixed cell, 3 runs (4 atoms, 686 k-points, 1 step): 7 to 9 s each on 4 vCPUs, summing to 23 s.", "r²SCAN single point with band energies, 3 runs (4 atoms, 500 k-points, bands at 87 k-points): 6 to 8 s each on 4 vCPUs, summing to 20 s.", "Together these used 2.9 vCPU-minutes."]}}